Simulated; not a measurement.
{"formula": "Zr6RhCu5", "space_group": "Cmmm", "property": "Bader charges", "method": {"name": "r²SCAN, with Bader's analysis of the density", "program": "our DFT code", "known_error": "In our tests on over 100 crystals, our DFT code's and VASP's mean charges of an element differed by 0.01 e in the median, and by about 0.3 e at most, in perchlorates, where our DFT code's match a calculation with all the electrons."}, "notes": ["Sites are numbered by element in the order of the structure's list, and are given only where an element's atoms differ by 0.05 e or more.", "A Bader charge is not an oxidation state: in a salt it's usually smaller, and in an alloy it also counts how the atoms share the space.", "Our own script averages the atoms' charges, and gives any maximum of the density on a bond between two like atoms of a non-metal or metalloid to those atoms.", "Electrons between the atoms, as in an electride, count as an atom's unless the density has a maximum there."], "caution": "The crystal's structure or ground state is in some doubt; see the notes after the results.", "values": {"mean_charges_e": {"Zr": 1.33, "Rh": -1.93, "Cu": -1.21}, "charges_of_unlike_sites_e": {"Zr1": 1.37, "Zr2": 1.31, "Cu1": -1.16, "Cu2": -1.14, "Cu3": -1.3}, "mean_basin_volumes_Å3": {"Zr": 15.3, "Rh": 23.9, "Cu": 18.5}}, "structure": {"cell": {"a": 4.59, "b": 13.813, "c": 6.572}, "sites": [["Zr", "4k", 0, 0, 0.25], ["Zr", "8n", 0, 0.3327, 0.2515], ["Rh", "2b", 0.5, 0, 0], ["Cu", "2c", 0.5, 0, 0.5], ["Cu", "4i", 0, 0.1691, 0], ["Cu", "4j", 0, 0.1638, 0.5]], "relaxed_in": "r²SCAN", "starting_structure": "a calculated one from the Alexandria database"}, "ground_state": {"method": "r²SCAN", "program": "our DFT code", "energy_above_hull_meV_per_atom": 57, "magnetic_order": "ferromagnetic", "kind_of_order_is_decided_in_this_method": false}, "notes_on_the_results": {"notes": ["The remaining notes are on the crystal's structure and ground state.", "The magnetic order is undecided, since the lowest states are too close to rank with confidence. DFT often gives a metal weak moments that the real one lacks, so this one's may not be real."]}, "run_times": {"this_property": ["Our DFT code, r²SCAN single point with Bader charges (12 atoms, 480 k-points, spin-polarised): 69 s on 16 vCPUs (Intel Xeon)."]}}